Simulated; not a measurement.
{"formula": "Mg2HfZr", "space_group": "P4mm", "property": "Bader charges", "method": {"name": "r²SCAN, with Bader's analysis of the density", "program": "our DFT code", "known_error": "In our tests on over 100 crystals, our DFT code's and VASP's mean charges of an element differed by 0.01 e in the median, and by about 0.3 e at most, in perchlorates, where our DFT code's match a calculation with all the electrons."}, "notes": ["Sites are numbered by element in the order of the structure's list, and are given only where an element's atoms differ by 0.05 e or more.", "A Bader charge is not an oxidation state: in a salt it's usually smaller, and in an alloy it also counts how the atoms share the space.", "Our own script averages the atoms' charges, and gives any maximum of the density on a bond between two like atoms of a non-metal or metalloid to those atoms.", "Electrons between the atoms, as in an electride, count as an atom's unless the density has a maximum there.", "The values leave out spin–orbit coupling."], "values": {"mean_charges_e": {"Mg": 0.48, "Hf": -0.97, "Zr": 0.0}, "charges_of_unlike_sites_e": {"Mg1": 0.21, "Mg2": 0.76}, "mean_basin_volumes_Å3": {"Mg": 17.2, "Hf": 31.6, "Zr": 25.0}}, "structure": {"cell": {"a": 3.067, "c": 9.686}, "sites": [["Mg", "1a", 0, 0, 0], ["Mg", "1b", 0.5, 0.5, 0.2504], ["Hf", "1a", 0, 0, 0.5091], ["Zr", "1b", 0.5, 0.5, 0.7361]], "relaxed_in": "r²SCAN", "starting_structure": "a calculated one from the Alexandria database"}, "ground_state": {"method": "r²SCAN", "program": "our DFT code", "energy_above_hull_meV_per_atom": 4, "magnetic_order": "none"}, "run_times": {"this_property": ["Our DFT code, r²SCAN single point with Bader charges (4 atoms, 2,250 k-points): 45 s on 4 vCPUs (AMD EPYC)."]}}